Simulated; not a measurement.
{"material": "Yb₃Si₅ on CdS(0001)", "family": "semiconductors under one contact", "design": {"semiconductor": "CdS", "face": "(0001)", "contact": "Yb3Si5"}, "name": "Yb₃Si₅ on CdS(0001)", "semiconductor": "CdS", "semiconductor_face": "(0001)", "contact": "Yb3Si5", "contact_structure": "AlB₂ type with ordered vacancies", "contact_space_group": "P-62m", "spin": "none, so any magnetic order is left out", "terminating_element": null, "segregated_element": null, "method": "Periodic cells of alternating semiconductor and contact, each with two interfaces and its own orientation of the contact, which takes the strain. The learned potential PET-MAD chose each cell's endings and arrangement. Our DFT code then relaxed all but the semiconductor's middle in r²SCAN (PAW, 480 eV). A barrier joins r²SCAN's Fermi level to the bulk's HSE06 band edges through the electrostatic potential in that middle, with spin–orbit coupling in the valence edge. It is the named face's, and the interface energy is the mean of that face's and the opposite one's. The interface energy is against the bulk semiconductor and the strained contact, whose strain energy is the learned potential's, at the chemical potentials given, which are in the middle of any range that is left free, and against the pure element for any added atoms. That with no reservoir has each cell at the potentials that favour it least, of those that the two crystals allow. A relaxation has settled once its forces are under 0.12 eV/Å and the next step promises under 0.03 eV, or once they are under 0.35 eV/Å and two steps have gained under 0.03 eV.", "check_against_measurements": {"summary": "The calculated electron barriers were compared with 84 published values, for cleanly laid metals and a few silicides on 16 semiconductors, and their difference between two semiconductors under one contact was 0.42 eV off (root mean square), or 0.38 eV without two partly finished cases. Diamond, SiC, GaN and ZnO were then set aside, as their barriers had been 0.6 to 1.2 eV off in separate checks of changing the contact, and on the other eleven it was 0.30 eV off, against 0.58 eV for predicting none, with barriers that were 0.16 eV too low on average, and nearly 0.4 eV on ZnS, ZnTe and CdTe. The difference between two contacts on one III–V crystal was worse than predicting none, and so was that between two nitrides or other such compounds on Si or Ge. On Ge, counting a later comparison, six of the seven contacts that were calculated under 0.35 eV measure 0.49 to 0.60. The ordered alloys, InAs, GaSb, AlSb, AlP, BP, BAs, BeTe, CdSe, the polar faces of CdS, compound contacts on any of these but Si and Ge, hole barriers, interface energies and the effect of changing the face are unchecked.", "properties": {"electron barrier": {"bar": "missed, with an error in a change of 0.42 eV, against a bar of 0.40 and 1.50 for predicting no change, once two partly finished cases are counted", "least_change_taken_as_resolved": "0.45 eV"}}, "failed": {"a barrier's change between two contacts on one III–V crystal": "an error in a change of 0.22 eV, against a bar of 0.40 and 0.17 for predicting no change", "a barrier's change between two nitrides or other such compounds on Si or Ge": "an error in a change of 0.36 eV, against a bar of 0.40 and 0.26 for predicting no change"}}, "notes": ["on this polar face the barrier is rough, as the potential's slope in the semiconductor's middle is followed in a straight line to the face", "every interface is clean and at 0 K; the search lets the outer 3 to 4 Å of each crystal mix, which for a reactive metal can take up most or all of the contact, as that may be only 11 Å thick", "the search is short and can miss the lowest arrangement, and the barriers have no image lowering or band bending", "the k-mesh is shifted to leave out the zone's centre, so states at a band's very edge aren't sampled; a negative barrier means that the Fermi level lies in the band, and its size is rough", "VASP supplied the band edges' small steps from the k-mesh to the true extrema, and the spin–orbit shift", "the search could add or remove outer atoms, so the element that meets the contact needn't be the one that usually ends this face"], "caution": "Some of these results are doubtful; see the notes after them.", "electron_barrier_eV": -0.36, "hole_barrier_eV": 2.52, "hse06_band_gap_eV": 2.16, "interface_energy_J_per_m2": -1.09, "interface_energy_with_no_reservoir_J_per_m2": 0.01, "values_are": "means over the cells", "cells_without_a_result": 0, "barrier_standard_error_eV": 0.14, "barrier_standard_error_is": "from the 0.14 eV by which such a contact's cells usually scatter", "chemical_potentials_against_the_elements_eV": {"Cd": -0.81, "S": -0.81, "Yb": -0.79, "Si": -0.47}, "cells": [{"contact_face": "(0001)", "contact_strains_percent": [-4.3, -4.3], "area_angstrom2": 105.4, "formula": "Cd49S58Si45Yb36", "electron_barrier_eV": -0.36, "hole_barrier_eV": 2.52, "interface_energy_J_per_m2": -1.09, "rough_electron_barrier_at_the_opposite_face_eV": -0.48, "depth_of_the_deepest_atom_whose_bonding_differs_from_the_bulks_angstrom": 4.0, "k_mesh": [4, 4, 1], "largest_force_eV_per_angstrom": 0.2, "relaxation_settled": false, "thickest_mixed_layer_angstrom": 0.7, "contact_atoms": 81, "contact_atoms_over_3.6_angstrom_from_the_semiconductors": 62, "structure_from_the_learned_potential": {"lattice_angstrom": [[-2.085, 10.835, 0.0], [-8.341, -7.223, 0.0], [-0.583, -1.205, 41.556]], "species": ["Si", "Si", "Si", "Si", "Si", "Si", "Si", "Si", "Si", "Si", "Si", "Si", "Si", "Si", "Si", "Yb", "Yb", "Yb", "Yb", "Yb", "Yb", "Yb", "Yb", "Yb", "S", "S", "S", "S", "S", "S", "S", "S", "S", "Cd", "Cd", "Cd", "Cd", "Cd", "Cd", "Cd", "S", "S", "S", "S", "S", "S", "S", "Cd", "Cd", "Cd", "Cd", "Cd", "Cd", "Cd", "S", "S", "S", "S", "S", "S", "S", "Cd", "Cd", "Cd", "Cd", "Cd", "Cd", "Cd", "S", "S", "S", "S", "S", "S", "S", "Cd", "Cd", "Cd", "Cd", "Cd", "Cd", "Cd", "S", "S", "S", "S", "S", "S", "S", "Cd", "Cd", "Cd", "Cd", "Cd", "Cd", "Cd", "S", "S", "S", "S", "S", "S", "S", "Cd", "Cd", "Cd", "Cd", "Cd", "Cd", "Cd", "S", "S", "S", "S", "S", "S", "S", "Cd", "Cd", "Cd", "Cd", "Cd", "Cd", "Cd", "Yb", "Yb", "S", "S", "S", "S", "S", "S", "S", "Yb", "Yb", "Yb", "Yb", "Yb", "Yb", "Si", "Yb", "Si", "Si", "Si", "Si", "Si", "Si", "Si", "Si", "Si", "Si", "Si", "Si", "Si", "Si", "Yb", "Yb", "Yb", "Yb", "Yb", "Yb", "Yb", "Yb", "Yb", "Si", "Si", "Si", "Si", "Si", "Si", "Si", "Si", "Si", "Si", "Si", "Si", "Si", "Si", "Si", "Yb", "Yb", "Yb", "Yb", "Yb", "Yb", "Yb", "Yb", "Yb"], "cartesian_positions_angstrom": [[-8.47, 3.621, -16.887], [-2.354, 8.879, -16.883], [-1.674, 1.874, -16.862], [-6.544, -3.131, -16.859], [-7.917, 0.711, -16.858], [-2.22, 4.814, -16.842], [-4.322, -1.238, -16.848], [-5.824, 6.715, -16.837], [-4.44, 2.863, -16.814], [-2.092, -0.449, -16.795], [-7.65, -5.219, -16.793], [-5.558, 0.775, -16.779], [-8.341, -1.612, -16.775], [-6.251, 4.402, -16.761], [-3.462, 6.805, -16.753], [-2.104, 10.848, -14.618], [-6.892, 2.435, -14.54], [-0.73, 3.598, -14.532], [-4.82, 8.387, -14.521], [-4.189, 4.831, -14.506], [-5.618, -4.791, -14.505], [-3.5, 1.079, -14.503], [-9.673, -0.003, -14.501], [-6.282, -1.196, -14.493], [-8.387, 4.011, -12.769], [-1.4, 1.544, -12.75], [-2.726, 8.851, -12.751], [-7.118, -3.181, -12.687], [-7.543, 0.527, -12.682], [-4.136, -0.989, -12.676], [-4.76, 2.779, -12.587], [-2.128, 5.298, -12.582], [-5.633, 6.335, -12.574], [-10.42, 3.611, -11.284], [-6.443, 4.221, -11.254], [-3.534, 7.062, -11.248], [-5.4, 0.661, -11.234], [-8.314, -1.403, -11.235], [-2.544, 3.128, -11.242], [-5.074, -2.907, -11.224], [-8.363, -0.145, -9.012], [-4.29, 0.086, -9.008], [-6.132, -3.557, -9.0], [-4.154, 7.254, -8.874], [-2.076, 3.578, -8.872], [-6.299, 3.616, -8.875], [-2.088, 10.832, -8.84], [-2.176, -1.134, -8.04], [-8.249, -4.781, -8.039], [-8.364, 2.297, -8.039], [-6.25, 6.025, -7.985], [-2.091, 6.009, -7.985], [-4.19, 2.413, -7.984], [-6.262, -1.202, -7.978], [-8.341, -4.816, -5.5], [-2.085, 6.019, -5.5], [-6.256, -1.204, -5.5], [-8.341, 2.408, -5.5], [-2.085, -1.204, -5.5], [-4.17, 2.408, -5.5], [-6.256, 6.019, -5.5], [-6.256, -3.612, -4.666], [-8.341, 0.0, -4.666], [-4.17, 0.0, -4.666], [-6.256, 3.612, -4.666], [0.0, 0.0, -4.666], [-2.085, 3.612, -4.666], [-4.17, 7.223, -4.666], [-6.256, -3.612, -2.112], [-8.341, 0.0, -2.112], [-4.17, 0.0, -2.112], [-6.256, 3.612, -2.112], [0.0, 0.0, -2.112], [-2.085, 3.612, -2.112], [-4.17, 7.223, -2.112], [-8.341, -4.816, -1.277], [-2.085, 6.019, -1.277], [-6.256, -1.204, -1.277], [-8.341, 2.408, -1.277], [-2.085, -1.204, -1.277], [-4.17, 2.408, -1.277], [-6.256, 6.019, -1.277], [-8.341, -4.816, 1.277], [-2.085, 6.019, 1.277], [-6.256, -1.204, 1.277], [-8.341, 2.408, 1.277], [-2.085, -1.204, 1.277], [-4.17, 2.408, 1.277], [-6.256, 6.019, 1.277], [-6.256, -3.612, 2.112], [-8.341, 0.0, 2.112], [-4.17, 0.0, 2.112], [-6.256, 3.612, 2.112], [0.0, 0.0, 2.112], [-2.085, 3.612, 2.112], [-4.17, 7.223, 2.112], [-6.256, -3.612, 4.666], [-8.341, 0.0, 4.666], [-4.17, 0.0, 4.666], [-6.256, 3.612, 4.666], [0.0, 0.0, 4.666], [-2.085, 3.612, 4.666], [-4.17, 7.223, 4.666], [-8.341, -4.816, 5.5], [-2.085, 6.019, 5.5], [-6.256, -1.204, 5.5], [-8.341, 2.408, 5.5], [-2.085, -1.204, 5.5], [-4.17, 2.408, 5.5], [-6.256, 6.019, 5.5], [-8.389, -4.812, 8.0], [-2.111, 6.261, 8.03], [-6.083, 5.928, 8.036], [-2.143, -1.223, 8.063], [-8.34, 2.646, 8.095], [-3.943, 2.24, 8.166], [-6.645, -1.363, 8.196], [-4.418, -0.341, 8.68], [-1.944, 3.9, 8.71], [-6.165, -3.99, 8.778], [-6.059, 3.524, 8.84], [-0.113, 0.055, 8.928], [-8.596, 0.395, 9.081], [-4.204, 7.282, 9.08], [-3.01, 1.653, 11.008], [-7.289, -1.821, 11.055], [-1.588, 4.18, 11.289], [-4.573, -0.676, 11.286], [-5.602, 3.153, 11.306], [-6.183, -4.343, 11.332], [-0.426, 0.5, 11.397], [-3.951, 7.19, 11.538], [-8.552, 0.7, 11.747], [-8.068, 3.927, 12.48], [-3.922, 4.738, 12.784], [-4.202, -3.072, 12.807], [-6.017, 0.96, 12.988], [-2.748, 9.193, 13.021], [-8.625, -4.503, 13.288], [-6.7, -2.199, 14.202], [-9.22, -0.746, 14.247], [-3.249, 2.043, 14.332], [-6.383, 5.321, 14.858], [-2.708, -1.637, 15.251], [-7.935, -6.554, 15.355], [-6.838, 3.127, 15.431], [-8.968, 2.164, 15.413], [-2.438, 4.022, 15.474], [-1.923, 0.505, 15.482], [-6.161, -4.151, 15.589], [-4.197, 5.586, 15.685], [-3.161, 7.639, 15.679], [-6.516, -0.36, 15.754], [-5.123, 1.61, 15.731], [-4.894, -2.069, 15.751], [-4.775, 3.634, 17.886], [-6.901, -2.366, 17.949], [-2.717, 9.689, 17.808], [-5.445, 7.218, 17.843], [-7.475, 1.239, 17.961], [-1.169, 2.39, 17.765], [-8.233, 4.669, 17.823], [-2.038, 5.934, 17.913], [-4.067, -0.094, 17.888], [-2.966, 7.691, 20.171], [-5.059, 1.67, 20.189], [-7.125, -4.382, 20.155], [-9.074, 2.421, 20.168], [-2.804, 3.593, 20.158], [-4.867, -2.387, 20.181], [-6.421, 5.511, 20.137], [-8.488, -0.551, 20.159], [-2.231, 0.701, 20.144], [-6.844, 3.203, 20.179], [-8.928, -2.864, 20.147], [-2.654, -1.618, 20.132], [-4.064, 5.6, 20.173], [-6.136, -0.418, 20.183], [-8.232, -6.438, 20.133], [-4.825, 3.675, 22.468], [-6.914, -2.346, 22.436], [-2.746, 9.703, 22.442], [-5.341, 7.221, 22.445], [-7.431, 1.208, 22.442], [-1.181, 2.407, 22.45], [-8.264, 4.704, 22.453], [-2.007, 5.892, 22.438], [-4.095, -0.122, 22.45]]}, "structure_relaxed_in_r2scan": {"lattice_angstrom": [[-2.085, 10.835, 0.0], [-8.341, -7.223, 0.0], [-0.574, -1.194, 41.031]], "species": ["Si", "Si", "Si", "Si", "Si", "Si", "Si", "Si", "Si", "Si", "Si", "Si", "Si", "Si", "Si", "Yb", "Yb", "Yb", "Yb", "Yb", "Yb", "Yb", "Yb", "Yb", "S", "S", "S", "S", "S", "S", "S", "S", "S", "Cd", "Cd", "Cd", "Cd", "Cd", "Cd", "Cd", "S", "S", "S", "S", "S", "S", "S", "Cd", "Cd", "Cd", "Cd", "Cd", "Cd", "Cd", "S", "S", "S", "S", "S", "S", "S", "Cd", "Cd", "Cd", "Cd", "Cd", "Cd", "Cd", "S", "S", "S", "S", "S", "S", "S", "Cd", "Cd", "Cd", "Cd", "Cd", "Cd", "Cd", "S", "S", "S", "S", "S", "S", "S", "Cd", "Cd", "Cd", "Cd", "Cd", "Cd", "Cd", "S", "S", "S", "S", "S", "S", "S", "Cd", "Cd", "Cd", "Cd", "Cd", "Cd", "Cd", "S", "S", "S", "S", "S", "S", "S", "Cd", "Cd", "Cd", "Cd", "Cd", "Cd", "Cd", "Yb", "Yb", "S", "S", "S", "S", "S", "S", "S", "Yb", "Yb", "Yb", "Yb", "Yb", "Yb", "Si", "Yb", "Si", "Si", "Si", "Si", "Si", "Si", "Si", "Si", "Si", "Si", "Si", "Si", "Si", "Si", "Yb", "Yb", "Yb", "Yb", "Yb", "Yb", "Yb", "Yb", "Yb", "Si", "Si", "Si", "Si", "Si", "Si", "Si", "Si", "Si", "Si", "Si", "Si", "Si", "Si", "Si", "Yb", "Yb", "Yb", "Yb", "Yb", "Yb", "Yb", "Yb", "Yb"], "cartesian_positions_angstrom": [[-8.494, 3.537, -16.804], [-2.262, 8.89, -16.816], [-1.737, 1.947, -16.788], [-6.46, -3.113, -16.791], [-7.994, 0.785, -16.786], [-2.26, 4.713, -16.764], [-4.357, -1.335, -16.779], [-5.879, 6.786, -16.765], [-4.362, 2.874, -16.744], [-2.087, -0.438, -16.674], [-7.655, -5.209, -16.665], [-5.567, 0.78, -16.664], [-8.343, -1.609, -16.659], [-6.249, 4.416, -16.634], [-3.46, 6.814, -16.631], [-2.12, 10.864, -14.632], [-6.863, 2.431, -14.561], [-0.697, 3.596, -14.551], [-4.791, 8.401, -14.54], [-4.21, 4.851, -14.531], [-5.623, -4.831, -14.523], [-3.509, 1.041, -14.529], [-9.7, -0.04, -14.517], [-6.305, -1.18, -14.518], [-8.376, 3.989, -12.849], [-1.414, 1.554, -12.836], [-2.711, 8.849, -12.832], [-7.102, -3.184, -12.774], [-7.555, 0.529, -12.778], [-4.15, -0.999, -12.771], [-4.739, 2.772, -12.652], [-2.127, 5.294, -12.636], [-5.639, 6.339, -12.63], [-10.424, 3.622, -11.347], [-6.428, 4.205, -11.321], [-3.542, 7.067, -11.311], [-5.41, 0.65, -11.303], [-8.298, -1.396, -11.303], [-2.531, 3.139, -11.29], [-5.084, -2.904, -11.276], [-8.36, -0.144, -9.03], [-4.289, 0.083, -9.029], [-6.126, -3.551, -9.009], [-4.132, 7.252, -8.901], [-2.088, 3.56, -8.886], [-6.304, 3.633, -8.902], [-2.087, 10.835, -8.884], [-2.177, -1.129, -8.073], [-8.24, -4.78, -8.072], [-8.364, 2.294, -8.074], [-6.233, 6.036, -8.01], [-2.08, 5.996, -8.011], [-4.21, 2.41, -8.01], [-6.26, -1.194, -8.002], [-8.341, -4.816, -5.5], [-2.085, 6.019, -5.5], [-6.256, -1.204, -5.5], [-8.341, 2.408, -5.5], [-2.085, -1.204, -5.5], [-4.17, 2.408, -5.5], [-6.256, 6.019, -5.5], [-6.256, -3.612, -4.666], [-8.341, 0.0, -4.666], [-4.17, 0.0, -4.666], [-6.256, 3.612, -4.666], [0.0, 0.0, -4.666], [-2.085, 3.612, -4.666], [-4.17, 7.223, -4.666], [-6.256, -3.612, -2.112], [-8.341, 0.0, -2.112], [-4.17, 0.0, -2.112], [-6.256, 3.612, -2.112], [0.0, 0.0, -2.112], [-2.085, 3.612, -2.112], [-4.17, 7.223, -2.112], [-8.341, -4.816, -1.277], [-2.085, 6.019, -1.277], [-6.256, -1.204, -1.277], [-8.341, 2.408, -1.277], [-2.085, -1.204, -1.277], [-4.17, 2.408, -1.277], [-6.256, 6.019, -1.277], [-8.341, -4.816, 1.277], [-2.085, 6.019, 1.277], [-6.256, -1.204, 1.277], [-8.341, 2.408, 1.277], [-2.085, -1.204, 1.277], [-4.17, 2.408, 1.277], [-6.256, 6.019, 1.277], [-6.256, -3.612, 2.112], [-8.341, 0.0, 2.112], [-4.17, 0.0, 2.112], [-6.256, 3.612, 2.112], [0.0, 0.0, 2.112], [-2.085, 3.612, 2.112], [-4.17, 7.223, 2.112], [-6.256, -3.612, 4.666], [-8.341, 0.0, 4.666], [-4.17, 0.0, 4.666], [-6.256, 3.612, 4.666], [0.0, 0.0, 4.666], [-2.085, 3.612, 4.666], [-4.17, 7.223, 4.666], [-8.341, -4.816, 5.5], [-2.085, 6.019, 5.5], [-6.256, -1.204, 5.5], [-8.341, 2.408, 5.5], [-2.085, -1.204, 5.5], [-4.17, 2.408, 5.5], [-6.256, 6.019, 5.5], [-8.389, -4.837, 8.007], [-2.118, 6.221, 8.047], [-6.105, 5.918, 8.058], [-2.149, -1.246, 8.082], [-8.356, 2.617, 8.117], [-3.975, 2.233, 8.23], [-6.627, -1.385, 8.272], [-4.403, -0.332, 8.812], [-1.953, 3.853, 8.809], [-6.183, -3.99, 8.872], [-6.089, 3.52, 8.957], [-0.135, 0.051, 9.023], [-8.578, 0.347, 9.138], [-4.198, 7.254, 9.14], [-3.058, 1.654, 11.162], [-7.313, -1.824, 11.159], [-1.615, 4.137, 11.365], [-4.661, -0.617, 11.41], [-5.652, 3.203, 11.466], [-6.223, -4.31, 11.438], [-0.48, 0.49, 11.522], [-4.031, 7.203, 11.646], [-8.567, 0.635, 11.846], [-8.076, 4.031, 12.654], [-3.899, 4.763, 12.842], [-4.257, -3.027, 12.871], [-6.096, 1.018, 13.067], [-2.68, 9.135, 13.054], [-8.64, -4.485, 13.337], [-6.764, -2.26, 14.214], [-9.173, -0.722, 14.368], [-3.231, 2.064, 14.363], [-6.328, 5.38, 14.934], [-2.692, -1.657, 15.168], [-7.938, -6.562, 15.312], [-6.811, 3.155, 15.432], [-8.945, 2.165, 15.409], [-2.353, 4.043, 15.468], [-1.927, 0.505, 15.538], [-6.216, -4.207, 15.621], [-4.083, 5.63, 15.687], [-3.066, 7.692, 15.711], [-6.539, -0.368, 15.738], [-5.119, 1.604, 15.749], [-4.886, -2.11, 15.776], [-4.835, 3.714, 17.789], [-6.906, -2.322, 17.875], [-2.739, 9.762, 17.747], [-5.343, 7.263, 17.767], [-7.388, 1.27, 17.892], [-1.082, 2.404, 17.706], [-8.25, 4.588, 17.741], [-2.065, 5.86, 17.899], [-4.071, -0.14, 17.805], [-2.867, 7.724, 20.018], [-4.948, 1.71, 20.03], [-6.997, -4.369, 20.008], [-9.107, 2.31, 20.01], [-2.849, 3.478, 19.987], [-4.887, -2.464, 20.019], [-6.53, 5.632, 19.956], [-8.532, -0.47, 20.003], [-2.286, 0.796, 19.996], [-6.831, 3.228, 19.991], [-8.908, -2.855, 19.949], [-2.637, -1.59, 19.942], [-4.083, 5.625, 19.988], [-6.12, -0.387, 19.987], [-8.216, -6.424, 19.94], [-4.897, 3.781, 22.174], [-6.985, -2.242, 22.136], [-2.813, 9.806, 22.15], [-5.217, 7.258, 22.148], [-7.299, 1.246, 22.154], [-1.048, 2.442, 22.151], [-8.296, 4.59, 22.161], [-2.045, 5.768, 22.136], [-4.123, -0.231, 22.153]]}}], "notes_on_the_results": {"notes": ["in cell 1 the two interfaces together are rich in the semiconductor's anions, as the search could choose among a face's endings and add atoms; a real contact with fewer to draw on could have another barrier", "the relaxation of cell 1 stopped before it had settled, so those values aren't a fully relaxed interface's", "at electron barriers under 0.18 eV the Fermi level is inside r²SCAN's own conduction band, whose electrons may hold the barrier up", "a negative interface energy may mean that the two crystals gain by reacting, or may come from where a free chemical potential was put in its range. The barrier is that of the arrangements found, and another search could give a different one", "the search could add or remove atoms at the chemical potentials given, as if from a reservoir, and the interface energy includes what that gained; had the two crystals been their only source, with pure elements left over, the same cells would give 0.01 J/m², or less if those elements reacted in turn", "the learned potential has this contact's own cell up to 6% from r²SCAN's, so its choice of cells, and the strain energy that the interface energy rests on, are less sure", "the calculated gap is 0.2 to 0.4 eV narrower than the measured one"]}, "run_times": ["structure search with the learned potential PET-MAD (188 atoms): 917 s on 16 vCPUs (AMD EPYC).", "r²SCAN relaxation in our DFT code (188 atoms): 5,487 s on 16 vCPUs (Intel Xeon).", "r²SCAN single point in our DFT code (188 atoms): 2,865 s on 60 vCPUs (Intel Xeon)."]}